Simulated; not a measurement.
{"formula": "Ca3GaN3", "space_group": "P6_3/m", "property": "infrared spectrum", "method": {"name": "r²SCAN, from the harmonic vibrations at Γ and the Born charges", "program": "dft", "known_error": "In our tests of r²SCAN on 200 measured infrared and Raman lines of 41 crystals, half of the frequencies were within 1.6% and nine in ten within 7%, soft ones worst, but no intensity was compared with a measurement."}, "notes": ["By symmetry, the optical modes are 4Ag + 2E1g + 5E2g, seen in Raman spectra alone; 2Au + 4E1u, seen in infrared spectra alone; and 3Bg + 4Bu + 2E2u, seen in neither.", "Only a few kinds of bond are examined in naming a mode's motion, so it may also stretch others.", "The lines are at their harmonic, transverse frequencies. Stability away from Γ wasn't calculated. Intensities are areas, averaged over directions and for a mole of the formula as it's written. A relative one has the largest as 100, and is null where symmetry forbids the line. Brackets give the direction of the field that is absorbed. Only the main shares of the kinetic energy are given.", "The remaining notes are on the crystal's structure and ground state.", "The gap in r²SCAN is typically 20 to 30% too narrow, by our tests."], "caution": "The crystal's structure or ground state is in some doubt; see the notes after the results.", "values": {"infrared_active_lines": 6, "strongest_line_cm-1": 386, "its_intensity_km_per_mol": 2627, "total_intensity_km_per_mol": 6280, "highest_polar_longitudinal_frequency_cm-1": 672, "lines": [{"frequency_cm-1": 135, "symmetry": "E2g", "relative_intensity": null, "raman_active": true, "kinetic_energy": "Ga 47%, Ca 44%"}, {"frequency_cm-1": 143, "symmetry": "Bg", "relative_intensity": null, "raman_active": false, "kinetic_energy": "Ga 94%", "motion": "shifts GaN₃ groups"}, {"frequency_cm-1": 173, "symmetry": "Bu", "relative_intensity": null, "raman_active": false, "kinetic_energy": "Ca 95%"}, {"frequency_cm-1": 173, "symmetry": "E2g", "relative_intensity": null, "raman_active": true, "kinetic_energy": "Ca 76%"}, {"frequency_cm-1": 176, "symmetry": "Au (∥ c)", "relative_intensity": 6, "raman_active": false, "kinetic_energy": "Ga 63%, Ca 37%"}, {"frequency_cm-1": 186, "symmetry": "E1g", "relative_intensity": null, "raman_active": true, "kinetic_energy": "Ca 99%"}, {"frequency_cm-1": 201, "symmetry": "E1u (⊥ c)", "relative_intensity": 5, "raman_active": false, "kinetic_energy": "Ca 76%, Ga 22%"}, {"frequency_cm-1": 204, "symmetry": "Ag", "relative_intensity": null, "raman_active": true, "kinetic_energy": "Ca 90%"}, {"frequency_cm-1": 214, "symmetry": "E2u", "relative_intensity": null, "raman_active": false, "kinetic_energy": "Ca 95%"}, {"frequency_cm-1": 253, "symmetry": "Ag", "relative_intensity": null, "raman_active": true, "kinetic_energy": "Ca 97%"}, {"frequency_cm-1": 258, "symmetry": "Bg", "relative_intensity": null, "raman_active": false, "kinetic_energy": "Ca 92%"}, {"frequency_cm-1": 266, "symmetry": "Bu", "relative_intensity": null, "raman_active": false, "kinetic_energy": "Ca 69%, N 31%"}, {"frequency_cm-1": 288, "symmetry": "E1u (⊥ c)", "relative_intensity": 24, "raman_active": false, "kinetic_energy": "Ca 68%, Ga 26%"}, {"frequency_cm-1": 294, "symmetry": "E2u", "relative_intensity": null, "raman_active": false, "kinetic_energy": "N 95%", "motion": "turns GaN₃ groups"}, {"frequency_cm-1": 294, "symmetry": "E2g", "relative_intensity": null, "raman_active": true, "kinetic_energy": "Ca 73%, Ga 17%"}, {"frequency_cm-1": 302, "symmetry": "Au (∥ c)", "relative_intensity": 50, "raman_active": false, "kinetic_energy": "N 82%", "motion": "bends GaN₃ groups"}, {"frequency_cm-1": 318, "symmetry": "E1g", "relative_intensity": null, "raman_active": true, "kinetic_energy": "N 99%", "motion": "turns GaN₃ groups"}, {"frequency_cm-1": 328, "symmetry": "Bu", "relative_intensity": null, "raman_active": false, "kinetic_energy": "N 64%, Ca 36%", "motion": "turns GaN₃ groups"}, {"frequency_cm-1": 362, "symmetry": "Ag", "relative_intensity": null, "raman_active": true, "kinetic_energy": "N 87%", "motion": "turns GaN₃ groups"}, {"frequency_cm-1": 385, "symmetry": "Bg", "relative_intensity": null, "raman_active": false, "kinetic_energy": "N 94%", "motion": "bends GaN₃ groups"}, {"frequency_cm-1": 386, "symmetry": "E1u (⊥ c)", "relative_intensity": 100, "raman_active": false, "kinetic_energy": "N 86%", "motion": "bends GaN₃ groups"}, {"frequency_cm-1": 438, "symmetry": "E2g", "relative_intensity": null, "raman_active": true, "kinetic_energy": "N 86%", "motion": "bends GaN₃ groups"}, {"frequency_cm-1": 587, "symmetry": "E2g", "relative_intensity": null, "raman_active": true, "kinetic_energy": "N 85%", "motion": "stretches Ga–N antisymmetrically"}, {"frequency_cm-1": 608, "symmetry": "E1u (⊥ c)", "relative_intensity": 55, "raman_active": false, "kinetic_energy": "N 87%", "motion": "stretches Ga–N antisymmetrically"}, {"frequency_cm-1": 625, "symmetry": "Ag", "relative_intensity": null, "raman_active": true, "kinetic_energy": "N 100%", "motion": "stretches Ga–N symmetrically"}, {"frequency_cm-1": 632, "symmetry": "Bu", "relative_intensity": null, "raman_active": false, "kinetic_energy": "N 100%", "motion": "stretches Ga–N symmetrically"}]}, "structure": {"cell": {"a": 7.157, "c": 5.05}, "sites": [["Ca", "6h", 0.3515, 0.069, 0.25], ["Ga", "2c", "1/3", "2/3", 0.25], ["N", "6h", 0.0832, 0.6934, 0.25]], "relaxed_in": "r²SCAN", "starting_structure": "a calculated one from the Materials Project"}, "ground_state": {"method": "r²SCAN", "program": "dft", "energy_above_hull_meV_per_atom": 0, "magnetic_order": "none"}, "notes_on_the_results": {"notes": ["The Born charges, as means over directions and each element's atoms, are 2.21 for Ca, 1.70 for Ga and −2.78 for N. A line's dipole needn't follow from the mean Born charges, since their principal values run from 1.45 to 2.89 for Ca, from −0.01 to 2.56 for Ga and from −3.30 to −2.29 for N.", "The remaining notes are on the crystal's structure and ground state.", "Learned potentials relaxed some other structures of this formula and put them higher, and DFT didn't calculate them, so one may still be lower."]}, "run_times": {"this_property": ["r²SCAN DFPT Γ-point phonons, permittivity and Born charges with their ground state (14 atoms, 96 k-points, further k-points of its own for the field's response): 48 s on 16 vCPUs (AMD EPYC)."]}}